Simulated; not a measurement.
{"material": "amorphous As₂₉Ge₂₁Se₅₀", "family": "infrared chalcogenide glasses", "design": {"base": "Se", "second": "Ge", "second_percent": 21, "third": "As", "third_percent": 29, "fourth": null, "fourth_percent": 0}, "nominal_atomic_percent": {"As": 29.0, "Ge": 21.0, "Se": 50.0}, "method": "A learned potential (a NEP) cooled 6 melts of about 100 atoms (starting temperature 1200 K) at 0.7 K/ps, under 0.3 GPa, and another, PET-MAD, annealed them. r²SCAN+rVV10 then relaxed each glass's atoms and volume at 0 K. The melts were cooled under a load, which was chosen to bring six trial glasses near their measured densities. So fast a quench leaves more disorder than a real glass has, and the composition may really crystallise or unmix. VASP then calculated the cells in r²SCAN+rVV10 at one k-point, without spin. A cell counts as relaxed if no force is over 0.15 eV/Å. A learned potential proposes how the ions follow a strain or a field, and directions in which it slides are pinned. That can leave one cell's modulus a fifth too high. The moduli are Voigt's averages, an upper bound. Neighbours are counted within 0.4 Å of the sum of their covalent radii but not across four-membered rings, and their means are over the atoms. The mean bond length averages each kind of bond's median. The formation energy is from the elements' crystals and molecules, whose runs had their own cutoff and k-meshes, with no correction. The electrons' responses are plain r²SCAN's. The spectrum is of independent electrons on a finer mesh, with the empty bands raised by HSE06's shift. Tauc's line is fitted where α is 100,000 to 400,000 per cm. The index is at 1550 nm, from that spectrum alone. The index leaves out the defects' absorption, below the Tauc gap or under 0.25 eV in r²SCAN. A nearly gapless cell's index can be a fifth from the others'.", "check_against_measurements": {"summary": "Against measurements on chalcogenide films and glasses, this method's mean error, and its root-mean-square error in a change, were: density 3% low and 4% (32 cases, and 1 with no value); Young's modulus 14% low and 20% (32 cases); index 7% high and 11% (18 cases); dielectric constant κ 4% high and 24% (8 cases, and 2 with no value); Tauc gap 22% low and 29% (27 cases). Over amorphous materials of all sorts, they were 1% high and 2% for 50 bond lengths, and 1% high and 13% for 53 coordination numbers. Between like materials the Tauc gap did no better than predicting no change. There were too few cases to judge dielectric constant κ. No formation energy or thermal conductivity was compared.", "properties": {"density": {"bar": "met", "least_change_taken_as_resolved": "10%"}, "Young's modulus": {"bar": "missed, with an error in a change of 20%, against a bar of 13% and 44% for predicting no change", "least_change_taken_as_resolved": "22%"}, "refractive index": {"bar": "missed, with an error in a change of 11%, against a bar of 3.5% and 22% for predicting no change", "least_change_taken_as_resolved": "13%"}, "mean bond length": {"bar": "missed, with an error in a change of 2.7% among films, against a bar of 2% and 22% for predicting no change", "least_change_taken_as_resolved": "4%"}, "mean coordination number": {"bar": "missed, with an error in a change of 13% (15% among films), against a bar of 10% and 69% for predicting no change", "least_change_taken_as_resolved": "17%"}}, "failed": {"Tauc gap, between like materials": "an error in a change of 29%, against a bar of 9% and 24% for predicting no change"}}, "remarks": ["Tauc's line is fitted to the cells' mean r²SCAN spectrum of independent electrons, raised by that much, where α is 100,000 to 400,000 cm⁻¹."], "density_g_per_cm3": {"mean": 4.394, "standard_error": 0.022, "cells": 6}, "youngs_modulus_gpa": {"mean": 18.654, "standard_error": 0.665, "cells": 6}, "refractive_index": {"mean": 2.836, "standard_error": 0.027, "cells": 4}, "static_dielectric_constant": {"mean": 10.618, "standard_error": 0.452, "cells": 4}, "tauc_gap_ev": {"mean": 1.454, "standard_error": 0.032, "cells": 4}, "mean_coordination": {"mean": 2.707, "standard_error": 0.003, "cells": 6}, "mean_bond_length_angstrom": {"mean": 2.424, "standard_error": 0.001, "cells": 6}, "formation_energy_ev_per_atom": {"mean": -0.093, "standard_error": 0.003, "cells": 6}, "reuss_lower_bound_on_youngs_modulus_gpa": 16.065, "neighbours": {"As": {"As": {"number": 1.31, "median_distance_angstrom": 2.505}, "Ge": {"number": 0.46, "median_distance_angstrom": 2.473}, "Se": {"number": 1.247, "median_distance_angstrom": 2.422}}, "Ge": {"As": {"number": 0.635, "median_distance_angstrom": 2.473}, "Ge": {"number": 0.111, "median_distance_angstrom": 2.511}, "Se": {"number": 3.111, "median_distance_angstrom": 2.39}}, "Se": {"As": {"number": 0.723, "median_distance_angstrom": 2.422}, "Ge": {"number": 1.307, "median_distance_angstrom": 2.39}}}, "spectrum": {"note": "Near and below the gap it includes the defect states that so fast a quench leaves.", "photon_energy_ev": [0.5, 1.0, 1.5, 2.0, 2.5, 3.0, 3.5, 4.0, 4.5], "epsilon_2": [0.0, 0.0, 0.517, 1.978, 4.297, 6.464, 7.92, 8.853, 9.548]}, "notes_on_the_results": {"remarks": ["HSE06's highest filled and lowest empty levels at Γ, which may be a defect's, lie 1.54, 1.52, 1.77, 1.20 eV apart in the cells. It puts the six levels on each side of the gap 0.49 eV further apart, on average, than r²SCAN does.", "The cells' own indices are 2.763, 2.861, 2.830, 2.890, and those cells' mean density is 4.401 g/cm³."]}, "run_times": ["melt and quench on a learned NEP in LAMMPS, and an anneal on PET-MAD-S 1.6, 6 runs (98 to 102 atoms): 1,359 to 1,434 s each on 4 vCPUs (AMD EPYC).", "r²SCAN+rVV10 relaxation in VASP, 6 runs (98 to 102 atoms): 789 to 2,566 s each on 16 vCPUs (AMD EPYC).", "r²SCAN response to a field in VASP, 4 runs (98 to 102 atoms): 1,369 to 3,013 s each on 16 vCPUs (AMD EPYC).", "r²SCAN+rVV10 force constants in VASP, 4 runs (98 to 102 atoms): 448 to 794 s each on 16 vCPUs (AMD EPYC).", "r²SCAN+rVV10 elastic constants in VASP, 6 runs (98 to 102 atoms): 597 to 2,359 s each on 16 vCPUs (AMD EPYC, Intel Xeon).", "HSE06 levels in VASP, 4 runs (98 to 102 atoms): 127 to 319 s each on 16 vCPUs (AMD EPYC, Intel Xeon).", "r²SCAN optical spectrum in VASP, 4 runs (98 to 102 atoms): 424 to 1,058 s each on 16 vCPUs (AMD EPYC)."]}